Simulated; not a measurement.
{"molecule": "Mo(MeCp)", "what": "How (methylcyclopentadienyl)molybdenum ionises, takes up an electron and breaks into ions, in the gas", "formula": "C6H7Mo", "ligands": {"MeCp": "methylcyclopentadienyl"}, "about": "Each species is calculated as one molecule in vacuum, in its lowest form found. Molecules are chosen to fill series, and some have never been made.", "series": ["The ions of M(MeCp), in the gas", "The ions of MoX, in the gas", "The ions of Mo(MeCp)(CO)ₙ, in the gas", "Ions by the loss of MeCp from M(MeCp), in the gas", "Ions by the loss of X from MoX, in the gas", "Ions by the loss of MeCp from Mo(MeCp)(CO)ₙ, in the gas"], "method": {"program": "PySCF 2.15.1, with density fitting. Our own code converges most of its orbitals, by direct minimisation, moves the atoms, and does some of its sums in a faster order.", "structures": "Relaxed in ωB97X-D3(BJ) and def2-TZVP (def2-SVP on C and H past 12 atoms), with core potentials beyond Kr, and with diffuse s and p functions for an anion. Differences of its forces gave the harmonic vibrations. Hirshfeld's charges and spins rest on spherical, spin-restricted Hartree–Fock atoms in their ground configurations, with fractional fillings.", "search": "A neutral's shapes, conformers and spins were searched with the learned potential OrbMol-v2, and then with DFT. Each ion was relaxed in its likely spins, first in def2-SVP, from the neutral's structure, from forms that the potential proposed and, with up to 8 atoms, from stretched and bent ones. It's the lowest form that any start reached, even if its bonds changed. Other isomers weren't searched for, and may lie lower.", "energies": "Differences of single points on those structures, with all electrons and scalar relativity (X2C), in x2c-TZVPPall with diffuse s, p and d functions (on H, x2c-TZVPall with a diffuse s). Each electronic state is the lowest found in ωB97X-D3(BJ), and the other methods start from it. Open shells are unrestricted, and so is a singlet where that was found to lower it. The main method is ωB97M-V, whose VV10 term is added after convergence, and B2GP-PLYP is a double hybrid. Each species has the spin that is lowest in ωB97M-V, unless all three other functionals put another lower. PBE0, and r²SCAN more so, tend to spread a hole or an extra electron too widely, which makes such ions too stable. An anion counts only if it holds its electron, in ωB97M-V and at its own structure, since the energy of one that doesn't depends on the basis.", "CCSD(T)": "On BHandHLYP's determinant of the same state, in x2c-QZVPPall with diffuse s to f functions (on H, x2c-TZVPPall with diffuse s and p). The empty orbitals are cut to the natural ones with fillings over about 10⁻⁴, and MP2 adds the rest. The valence is correlated, with the outer core of groups 1 to 12 and the filled d shell of groups 13 and 14. It isn't extrapolated to a complete basis.", "shared_terms": "Every method's value includes the same spin–orbit shift, from two-component X2C with Boettger's screening, in a split-valence basis, with 30% exact and 70% non-collinear Slater exchange, whose spin part is scaled where a transition metal's spin would otherwise change. In tests that scaling itself lowered a state by up to 0.14 eV (2% of an ionisation energy), and which states had it isn't recorded. The shift can also miss much of a degenerate level's lowering, which matters most in small radicals of heavy metals. Adiabatic values and thresholds are for 0 K, with the same unscaled zero-point energies. Vertical ones have none. An affinity is positive where the anion lies below the neutral.", "neutrals_whose_search_was_refined_in_PBE0-D3(BJ)_in_dft": ["MeCp"]}, "checks_against_measurements": ["On 24 measured vertical ionisation energies of transition metals' compounds (d⁰ and d¹⁰ halides and oxides, metallocenes and two carbonyls), ωB97M-V is off by a mean of 0.22 eV (2.3%), which passes the limit of 5% that was set beforehand, as do its trends. Its mean signed error is -0.7%, and its largest is 0.64 eV. Its differences between related molecules are 32% off, and 27 of the 30 that are clearly not zero have the right sign. The other methods' mean errors are PBE0-D3(BJ) 3.5% on 24, r²SCAN-D4 4.2% on 24, B2GP-PLYP-D3(BJ) 4.2% on 24, CCSD(T) 1.6% on 16.", "On 23 measured adiabatic ionisation energies of transition metals' compounds (small oxides, carbonyls, Cp compounds and three monofluorides), ωB97M-V is off by a mean of 0.22 eV (2.9%), which passes the limit of 5% that was set beforehand, as do its trends. Its mean signed error is -1.8%, and its largest is 0.68 eV. Its differences between related molecules are 16% off, and 37 of the 38 that are clearly not zero have the right sign. The other methods' mean errors are PBE0-D3(BJ) 2.4% on 23, r²SCAN-D4 2.7% on 23, B2GP-PLYP-D3(BJ) 7.1% on 23, CCSD(T) 1.7% on 14.", "On 36 measured adiabatic electron affinities of transition metals' compounds (mostly oxides and carbonyls, with only two halides), ωB97M-V is off by a mean of 0.20 eV (9.8%), which passes the limit of 12% that was set beforehand, as do its trends. Its mean signed error is -5.6%, and its largest is 0.82 eV. Its differences between related molecules are 32% off, and 71 of the 72 that are clearly not zero have the right sign. The other methods' mean errors are PBE0-D3(BJ) 9.5% on 36, r²SCAN-D4 10.7% on 36, B2GP-PLYP-D3(BJ) 18.5% on 36, CCSD(T) 4.9% on 30.", "On 14 measured vertical detachment energies (two thirds of them of metal halides' closed-shell anions), ωB97M-V is off by a mean of 0.13 eV (2.7%), but that is too few to judge. It gave no value for 1 more. Its mean signed error is -2.0%, and its largest is 0.22 eV. Its differences between related molecules are 17% off, and 5 of the 5 that are clearly not zero have the right sign. The other methods' mean errors are PBE0-D3(BJ) 11.1% on 14, r²SCAN-D4 15.0% on 14, B2GP-PLYP-D3(BJ) 5.4% on 14, CCSD(T) 1.2% on 14.", "On 16 measured thresholds of dissociative ionisation (of halomethanes, three hydrides and three carbonyls), ωB97M-V is off by a mean of 0.25 eV (2.1%), which passes the limit of 3% that was set beforehand, as do its trends. It had no case like this one, so this counts as unchecked.", "Vertical affinities and the other thresholds have no check of their own."], "check_of_the_search": "120 of these molecules, of up to 25 atoms, were drawn at random and calculated again from other starts, with twice the search. Of 63 main-group ones, 59 kept their ionisation energies and adiabatic affinity within 0.05 eV (about 0.5% of an ionisation energy), and in 1 a value changed by over 0.2 eV or only one search found the ion. Of 57 with a transition metal, 54 kept their ionisation energies and adiabatic affinity within 0.05 eV (about 0.5% of an ionisation energy), and in none a value changed by over 0.2 eV or only one search found the ion.", "check_in_a_second_code": "Psi4 1.11 repeated ωB97M-V's single points for 56 small molecules drawn at random, from its own first guess and with no search for the electronic state. Of 99 adiabatic ionisation energies and affinities, 88 agree within 0.02 eV (about 0.2% of an ionisation energy, or 1% of an affinity), and 9 differ by over 0.1 eV. In 8 of those Psi4's total energies are the higher, as they would be if it stopped in a higher state. The median difference is 0.3 meV. ", "doubts": ["Some of these results are doubtful; see the notes after them."], "ionisation": {"vertical_ionisation_energy": {"eV": {"ωB97M-V": 5.96, "PBE0-D3(BJ)": 5.96, "r²SCAN-D4": 6.06, "B2GP-PLYP-D3(BJ)": 5.92, "CCSD(T)": 6.04}, "agreement": "They agree on its sign, and span 0.14 eV (2% of ωB97M-V's).", "of_which_eV": {"spin–orbit": -0.02}}, "adiabatic_ionisation_energy": {"eV": {"ωB97M-V": 5.54, "PBE0-D3(BJ)": 5.57, "r²SCAN-D4": 5.72, "B2GP-PLYP-D3(BJ)": 5.42, "CCSD(T)": 5.58}, "agreement": "They agree on its sign, and span 0.30 eV (5% of ωB97M-V's).", "of_which_eV": {"zero-point": 0.03, "spin–orbit": 0.0}}, "the_ion's_relaxation_from_the_neutral's_structure_in_ωB97M-V_eV": -0.47, "the_orbital_that_is_emptied_in_ωB97M-V": {"percent_on": {"Mo 4d": 37, "C 2p": 28, "Mo 5s": 27, "beyond the free atoms' filled and partly filled shells": 5}, "rms_radius_Å": 2.0, "without_that_electron_it_is_a": "quintet"}}, "attachment": {"vertical_electron_affinity": {"eV": {"ωB97M-V": 0.75, "PBE0-D3(BJ)": 0.78, "r²SCAN-D4": 0.85, "B2GP-PLYP-D3(BJ)": 0.77, "CCSD(T)": 0.93}, "agreement": "They agree on its sign, and span 0.18 eV (24% of ωB97M-V's).", "of_which_eV": {"spin–orbit": -0.01}}, "adiabatic_electron_affinity": {"eV": {"ωB97M-V": 0.94, "PBE0-D3(BJ)": 0.95, "r²SCAN-D4": 1.03, "B2GP-PLYP-D3(BJ)": 0.93, "CCSD(T)": 1.09}, "agreement": "They agree on its sign, and span 0.16 eV (17% of ωB97M-V's).", "of_which_eV": {"zero-point": 0.03, "spin–orbit": -0.01}}, "anion's_vertical_detachment_energy": {"eV": {"ωB97M-V": 0.98, "PBE0-D3(BJ)": 1.05, "r²SCAN-D4": 1.18, "B2GP-PLYP-D3(BJ)": 1.03, "CCSD(T)": 1.23}, "agreement": "They agree on its sign, and span 0.25 eV (26% of ωB97M-V's).", "of_which_eV": {"spin–orbit": -0.03}}, "the_ion's_relaxation_from_the_neutral's_structure_in_ωB97M-V_eV": -0.16, "the_extra_electron's_orbital_in_the_relaxed_anion_in_ωB97M-V": {"percent_on": {"Mo 5s": 73, "Mo 4d": 13, "beyond the free atoms' filled and partly filled shells": 9}, "rms_radius_Å": 2.4, "without_that_electron_it_is_a": "sextet"}}, "breaking": {"a_threshold_is": "The least energy that an electron has to bring, for two parts at rest in their lowest forms. An ion can appear later than that, since no barrier or rate of breaking is calculated, and attachment happens only at the molecule's resonances, which aren't calculated either. A negative threshold means that the step gives out energy. To break a bond into neutrals or an ion pair, an electron usually has to excite the molecule first, which can take several eV more than the energy given. Only the breaks that are listed were calculated, and another, such as one within a ligand or the loss of H2 or HX, may need less.", "breaks": [{"parts": [{"species": "Mo", "name": "molybdenum atom", "spins": {"Mo": "septet", "Mo⁺": "sextet", "Mo⁻": "sextet"}, "in_ωB97M-V_eV": {"adiabatic ionisation energy": 6.91, "adiabatic electron affinity": 0.62}}, {"species": "MeCp", "name": "methylcyclopentadienyl radical", "spins": {"MeCp": "doublet", "MeCp⁺": "triplet", "MeCp⁻": "singlet"}, "in_ωB97M-V_eV": {"adiabatic ionisation energy": 8.0, "adiabatic electron affinity": 1.6}}], "thresholds": [{"bond dissociation energy at 0 K": "Mo(MeCp) → Mo + MeCp", "eV": {"ωB97M-V": 2.23, "PBE0-D3(BJ)": 2.08, "r²SCAN-D4": 1.97, "B2GP-PLYP-D3(BJ)": 2.37, "CCSD(T)": 2.28}, "agreement": "They agree on its sign, and span 0.40 eV (18% of ωB97M-V's).", "of_which_eV": {"zero-point": -0.08, "spin–orbit": 0.02}}, {"dissociative ionisation": "e⁻ + Mo(MeCp) → Mo⁺ + MeCp + 2 e⁻", "eV": {"ωB97M-V": 9.15, "PBE0-D3(BJ)": 9.27, "r²SCAN-D4": 9.45, "B2GP-PLYP-D3(BJ)": 9.34, "CCSD(T)": 9.36}, "agreement": "They agree on its sign, and span 0.30 eV (3% of ωB97M-V's).", "of_which_eV": {"zero-point": -0.08, "spin–orbit": 0.02}, "dissociation_energy_of_Mo(MeCp)⁺_into_these_in_ωB97M-V_eV": 3.61}, {"dissociative ionisation": "e⁻ + Mo(MeCp) → Mo + MeCp⁺ + 2 e⁻", "eV": {"ωB97M-V": 10.24, "PBE0-D3(BJ)": 9.98, "r²SCAN-D4": 9.82, "B2GP-PLYP-D3(BJ)": 10.25, "CCSD(T)": 10.36}, "agreement": "They agree on its sign, and span 0.54 eV (5% of ωB97M-V's).", "of_which_eV": {"zero-point": -0.05, "spin–orbit": 0.02}, "dissociation_energy_of_Mo(MeCp)⁺_into_these_in_ωB97M-V_eV": 4.69}, {"dissociative attachment": "e⁻ + Mo(MeCp) → Mo⁻ + MeCp", "eV": {"ωB97M-V": 1.62, "PBE0-D3(BJ)": 1.73, "r²SCAN-D4": 1.65, "B2GP-PLYP-D3(BJ)": 1.81, "CCSD(T)": 1.57}, "agreement": "They agree on its sign, and span 0.24 eV (15% of ωB97M-V's).", "of_which_eV": {"zero-point": -0.08, "spin–orbit": 0.01}, "dissociation_energy_of_Mo(MeCp)⁻_into_these_in_ωB97M-V_eV": 2.56}, {"dissociative attachment": "e⁻ + Mo(MeCp) → Mo + MeCp⁻", "eV": {"ωB97M-V": 0.63, "PBE0-D3(BJ)": 0.53, "r²SCAN-D4": 0.47, "B2GP-PLYP-D3(BJ)": 0.72, "CCSD(T)": 0.62}, "agreement": "They agree on its sign, and span 0.25 eV (40% of ωB97M-V's).", "of_which_eV": {"zero-point": -0.1, "spin–orbit": 0.02}, "dissociation_energy_of_Mo(MeCp)⁻_into_these_in_ωB97M-V_eV": 1.58}, {"ion pair": "e⁻ + Mo(MeCp) → Mo⁺ + MeCp⁻ + e⁻", "eV": {"ωB97M-V": 7.55, "PBE0-D3(BJ)": 7.73, "r²SCAN-D4": 7.95, "B2GP-PLYP-D3(BJ)": 7.69, "CCSD(T)": 7.7}, "agreement": "They agree on its sign, and span 0.40 eV (5% of ωB97M-V's).", "of_which_eV": {"zero-point": -0.1, "spin–orbit": 0.02}}]}], "notes": ["In ωB97M-V the lowest dissociative ionisation here is e⁻ + Mo(MeCp) → Mo⁺ + MeCp + 2 e⁻, at 9.15 eV. It's the lowest in the other methods too.", "In ωB97M-V the lowest dissociative attachment here is e⁻ + Mo(MeCp) → Mo + MeCp⁻, at 0.63 eV. It's the lowest in the other methods too."]}, "structures": [{"species": "Mo(MeCp)", "spin": "sextet", "⟨S²⟩_in_ωB97M-V": 8.77, "spins_relaxed": ["doublet", "quartet", "sextet"], "electronic_energies_of_other_low_spins_over_this_one_eV": {"doublet": {"ωB97M-V": 0.16, "PBE0-D3(BJ)": 0.31, "r²SCAN-D4": 0.41, "B2GP-PLYP-D3(BJ)": 0.09}, "quartet": {"ωB97M-V": 0.25, "PBE0-D3(BJ)": 0.19, "r²SCAN-D4": 0.24, "B2GP-PLYP-D3(BJ)": 0.08}}, "starts_relaxed": {"by the learned potential": 78, "by DFT": 3}, "in_ωB97X-D3(BJ)": {"parts": [{"part": "Mo", "count": 1, "Hirshfeld_charge_e": 0.18, "Hirshfeld_spin": 4.63}, {"part": "MeCp", "count": 1, "distances_Å": {"Mo–C": [2.318, 2.406, 2.435, 2.554, 2.567]}, "Hirshfeld_charge_e": -0.18, "Hirshfeld_spin": 0.37}], "zero_point_energy_eV": 3.018, "atoms_Å": "Mo 0.000 0.000 0.000; C -2.419 0.019 0.274; C -1.861 1.336 0.357; C -2.165 2.491 -0.560; C -1.132 1.406 1.591; C -1.226 0.146 2.236; C -2.017 -0.709 1.421; H -3.065 -0.341 -0.528; H -1.339 3.217 -0.577; H -2.337 2.148 -1.591; H -3.073 3.020 -0.224; H -0.629 2.294 1.976; H -0.767 -0.121 3.189; H -2.269 -1.747 1.640"}}, {"species": "Mo(MeCp)⁺", "spin": "triplet", "⟨S²⟩_in_ωB97M-V": 2.01, "spins_relaxed": ["singlet", "triplet", "quintet", "septet"], "electronic_energies_of_other_low_spins_over_this_one_eV": {"quintet": {"ωB97M-V": 0.24, "PBE0-D3(BJ)": 0.21, "r²SCAN-D4": 0.21, "B2GP-PLYP-D3(BJ)": 0.34}, "singlet": {"ωB97M-V": 0.25, "PBE0-D3(BJ)": 0.31, "r²SCAN-D4": 0.34, "B2GP-PLYP-D3(BJ)": 0.31, "note": "This is a mixture of spins (⟨S²⟩ is 0.94 in ωB97M-V), so the pure singlet's gap may differ much. It's probably about twice as large."}}, "starts_relaxed": {"by the learned potential": 56, "by DFT": 8}, "in_ωB97X-D3(BJ)": {"parts": [{"part": "Mo", "count": 1, "Hirshfeld_charge_e": 0.76, "Hirshfeld_spin": 1.85}, {"part": "MeCp", "count": 1, "distances_Å": {"Mo–C": [2.138, 2.139, 2.208, 2.208, 2.276]}, "Hirshfeld_charge_e": 0.24, "Hirshfeld_spin": 0.15}], "zero_point_energy_eV": 3.053, "atoms_Å": "Mo 0.000 0.000 0.000; C -1.795 -1.047 -0.746; C -0.681 -1.705 -1.346; C -0.306 -3.144 -1.170; C 0.049 -0.729 -2.084; C -0.621 0.540 -1.974; C -1.782 0.340 -1.132; H -2.532 -1.526 -0.099; H -0.783 -3.737 -1.967; H 0.780 -3.292 -1.250; H -0.657 -3.539 -0.206; H 0.971 -0.921 -2.637; H -0.345 1.461 -2.489; H -2.546 1.082 -0.894"}}, {"species": "Mo(MeCp)⁻", "spin": "septet", "⟨S²⟩_in_ωB97M-V": 12.01, "spins_relaxed": ["singlet", "triplet", "quintet", "septet"], "electronic_energies_of_other_low_spins_over_this_one_eV": {"quintet": {"ωB97M-V": 0.43, "PBE0-D3(BJ)": 0.62, "r²SCAN-D4": 0.68, "B2GP-PLYP-D3(BJ)": 0.52, "note": "This is a mixture of spins (⟨S²⟩ is 6.66 in ωB97M-V), so the pure quintet's gap may differ much."}, "triplet": {"ωB97M-V": 0.63, "PBE0-D3(BJ)": 0.66, "r²SCAN-D4": 0.77, "B2GP-PLYP-D3(BJ)": 0.39}, "singlet": {"ωB97M-V": 0.64, "PBE0-D3(BJ)": 0.71, "r²SCAN-D4": 0.86, "B2GP-PLYP-D3(BJ)": 0.43, "note": "This is a mixture of spins (⟨S²⟩ is 1.02 in ωB97M-V), so the pure singlet's gap may differ much."}}, "starts_relaxed": {"by the learned potential": 56, "by DFT": 8}, "in_ωB97X-D3(BJ)": {"parts": [{"part": "Mo", "count": 1, "Hirshfeld_charge_e": -0.41, "Hirshfeld_spin": 5.54}, {"part": "MeCp", "count": 1, "distances_Å": {"Mo–C": [2.564, 2.565, 2.565, 2.565, 2.575]}, "Hirshfeld_charge_e": -0.59, "Hirshfeld_spin": 0.46}], "zero_point_energy_eV": 2.985, "atoms_Å": "Mo 0.000 0.000 0.000; C -2.542 0.250 0.226; C -2.015 1.567 0.337; C -2.295 2.719 -0.593; C -1.255 1.622 1.540; C -1.319 0.346 2.172; C -2.116 -0.504 1.358; H -3.179 -0.112 -0.584; H -1.454 3.430 -0.610; H -2.453 2.368 -1.625; H -3.199 3.278 -0.287; H -0.729 2.501 1.917; H -0.838 0.070 3.112; H -2.357 -1.549 1.562"}}], "notes_on_the_results": {"doubts": ["The methods disagree on the spin of MeCp⁺: the singlet is lower in ωB97M-V, by up to 0.04 eV. The relaxed MeCp⁺ is taken as the triplet in every method."]}, "run_times": ["search over shapes, conformers and spins, with the learned potential OrbMol-v2 (14 atoms): 58 s on 4 vCPUs (AMD EPYC).", "ωB97X-D3(BJ) relaxations of a neutral species, with its vibrations, and its single points in four functionals and with spin–orbit coupling, and its ions at that structure, its Hartree–Fock orbitals and its dipole in small fields, in PySCF (14 atoms): 2,039 s on 8 vCPUs (AMD EPYC).", "CCSD(T) in a quadruple-zeta basis, in PySCF, 6 runs (14 atoms): 5,390 to 7,099 s each on 16 vCPUs (AMD EPYC).", "search over the ions' shapes, conformers and spins, with the learned potential OrbMol-v2, 2 runs (13 to 14 atoms): 114 to 146 s each on 4 vCPUs (AMD EPYC).", "ωB97X-D3(BJ) relaxations of a cation, with its vibrations, and its single points in four functionals and with spin–orbit coupling, in PySCF (14 atoms): 1,251 s on 8 vCPUs (AMD EPYC).", "ωB97X-D3(BJ) relaxations of an anion, with its vibrations, and its single points in four functionals and with spin–orbit coupling, in PySCF (14 atoms): 3,121 s on 8 vCPUs (AMD EPYC).", "ωB97X-D3(BJ) relaxations of a neutral species, with its vibrations, and its single points in four functionals and with spin–orbit coupling, and its ions at that structure, its Hartree–Fock orbitals and its dipole in small fields, in PySCF, 2 runs (1 to 13 atoms): 51 to 669 s each on 4 vCPUs (AMD EPYC).", "CCSD(T) in a quadruple-zeta basis, in PySCF, 3 runs (1 atoms): 22 to 31 s each on 4 vCPUs (AMD EPYC).", "ωB97X-D3(BJ) relaxations of a cation, with its vibrations, and its single points in four functionals and with spin–orbit coupling, in PySCF, 2 runs (1 to 13 atoms): 43 to 481 s each on 4 vCPUs (AMD EPYC).", "ωB97X-D3(BJ) relaxations of an anion, with its vibrations, and its single points in four functionals and with spin–orbit coupling, in PySCF, 2 runs (1 to 13 atoms): 40 to 534 s each on 4 vCPUs (AMD EPYC).", "CCSD(T) in a quadruple-zeta basis, in PySCF, 6 runs (13 atoms): 183 to 767 s each on 8 vCPUs (AMD EPYC)."]}